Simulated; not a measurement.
{"formula": "Ca3Pt4Si4", "space_group": "Immm", "property": "orbital make-up of the electronic states", "method": {"name": "r²SCAN, with Löwdin's projections of the states", "program": "our DFT code", "known_error": "In our tests on 61 crystals, our DFT code and VASP agreed within 0.05 eV on a centre and 1 point on a share nine times in ten, but another choice of orbitals often changes a share by 10 to 60% of itself, and typically moves a centre by 0.1 eV, or by 0.3 for an early metal's d and 0.7 for a metal's p."}, "notes": ["Our DFT code projects the states on free atoms' orbitals, made orthogonal by Löwdin's method, and our own script averages over energy, so counts and shares are approximate.", "A shell's centre is the mean energy of the middle 80% of its filled states, over all its element's atoms, and its marks are the means around their 10% and 90% points. Its count includes its share of the bonds, so a formally empty shell has one too.", "Energies are from the Fermi level, and states are counted down to −12 eV, or −17 for Si 3p. A shell may have gaps between its marks, so its centre is a mean and needn't be a level. Weight in a distant band can pull a mark far out, and the centre too.", "Densities of states are of both spins, and are converged to about 5%, except beside narrow peaks and in dips. Those at the Fermi level are averaged over about 0.1 eV, so beside a steep edge they take in its tail.", "The rest of the states lies in shells that aren't named, such as most elements' outer s, or in no orbital, as between the atoms. Most metals' empty p shells aren't projected on, so their neighbours' counts and shares take in part of that weight.", "The empty d shell of Ca is projected on for the shares, and not for the counts.", "The d shell of Ca is wide enough to take in part of the neighbours' states, so its weight at the Fermi level can be too high.", "These states are calculated without spin–orbit coupling, which would split Pt 5d."], "values": {"filled_shells": {"Pt 5d": {"electrons_per_atom": 9.1, "centre_eV": -4.06, "lower_mark_eV": -6.1, "upper_mark_eV": -2.2}, "Si 3p": {"electrons_per_atom": 3.2, "centre_eV": -3.61, "lower_mark_eV": -6.6, "upper_mark_eV": -0.6}}, "states_at_the_fermi_level_per_eV_per_atom": 0.38, "mean_states_per_eV_per_atom_in_ranges_from_the_fermi_level": {"−1.5 to 0 eV": 0.42, "−0.3 to 0 eV": 0.39, "0 to 0.3 eV": 0.43, "0 to 1.5 eV": 0.43}, "shares_at_the_fermi_level_percent": {"Si 3p": 38, "Pt 5d": 27, "Ca 3d": 18, "the rest": 16}, "states_at_the_fermi_level_per_eV_per_atom_of_its_element": {"Ca 3d": 0.25, "Pt 5d": 0.28, "Si 3p": 0.4}}, "structure": {"cell": {"a": 4.152, "b": 4.245, "c": 23.941}, "sites": [["Ca", "2a", 0, 0, 0], ["Ca", "4j", 0.5, 0, 0.144], ["Pt", "4i", 0, 0, 0.2467], ["Pt", "4j", 0.5, 0, 0.4018], ["Si", "4i", 0, 0, 0.4512], ["Si", "4j", 0.5, 0, 0.3033]], "relaxed_in": "r²SCAN", "starting_structure": "a calculated one from the Alexandria database"}, "ground_state": {"method": "r²SCAN", "program": "our DFT code", "energy_above_hull_meV_per_atom": 18, "magnetic_order": "none"}, "notes_on_the_results": {"notes": ["Within 1.5 eV of the Fermi level the density of states, per eV and atom and averaged over about 0.1 eV, is highest (0.50) at −0.40 eV. Within 1.5 eV of the Fermi level it is lowest (0.34) at the upper end of that range."]}, "run_times": {"this_property": ["Our DFT code, r²SCAN single point with density of states, 2 runs (11 atoms, 9×9×9 k-mesh, 16×16×16 k-mesh for the density of states): 44 to 53 s each on 16 vCPUs (AMD EPYC).", "Of these, the runs added for the analysis of the shells (methods run: r²SCAN) used 14 vCPU-minutes.", "Of these, the runs added for the analysis of the Fermi level (methods run: r²SCAN) used 12 vCPU-minutes.", "A calculation may also rest on runs that weren't added for it."]}}